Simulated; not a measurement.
{"reaction": "TiCl(OiPr)3 → TiCl(OiPr)2 + OiPr", "what": "Loss of OiPr from chlorotriisopropoxotitanium as a radical, in the gas", "ligands": {"OiPr": "isopropoxo"}, "about": "Each species is calculated as one uncharged molecule in vacuum, in its lowest form found, whatever its form in a real solid, liquid or vapour. Molecules are chosen to fill series, and some have never been made.", "series": ["Loss of OiPr from MCl(OiPr)3 as a radical, in the gas", "Loss of X from TiClX3 as a radical, in the gas", "Loss of OiPr from Ti(OiPr)3Z as a radical, in the gas", "Loss of OiPr from Ti(OiPr)ₙCl₄₋ₙ as a radical, in the gas"], "method": {"program": "The DFT code, in Gaussian basis sets, with all electrons and scalar relativity (X2C).", "structures": "Shapes, conformers and spins were searched with the learned potential OrbMol-v2. The lowest few of each spin were then relaxed in PBE0-D3(BJ), which also gave the harmonic vibrations. That used x2c-TZVPPall on C and H, and the energies' basis on other atoms.", "energies": "Single points on those structures, each with a search for lower electronic states, in x2c-TZVPPall (quadruple zeta from K on) with added diffuse functions, and with no counterpoise correction. Open shells are unrestricted, and so is a singlet where that lowers it. Each species has the spin that is lowest in ωB97M-V, which is the main method. ωB97M(2) is a double hybrid. Its second-order term can fail badly for a partly filled d shell, above all in the first row.", "CCSD(T)": "On restricted Hartree–Fock orbitals, in x2c-TZVPPall, plus MP2's change on going to x2c-QZVPPall with added diffuse functions. Hf to Hg instead have cc-pwCVTZ-PP and cc-pwCVQZ-PP, with core potentials. The valence is correlated, with any shells just under it, and the rest is frozen. It isn't extrapolated to a complete basis.", "thermal_terms": "An ideal gas at 1 bar, of rigid rotors with PBE0-D3(BJ)'s unscaled harmonic vibrations. The entropy of modes under about 100 cm⁻¹ is damped by Grimme's formula. Only one conformer counts, so entropies and free energies of floppy molecules are rough. All the methods share these terms, and the spin–orbit shift.", "charges_and_bond_orders": "Intrinsic charges and spin populations come from the DFT code's own form of intrinsic atomic orbitals, and bond orders are Wiberg–Mayer indices in similar orbitals.", "spin_orbit_coupling": "Only degenerate radicals' first-order lowering is counted, from their PBE0 orbitals, or for a free atom from the DFT code's built-in PBE atom."}, "check_against_measurements": "This reaction counts as unchecked, as the check had too few cases like it. On 30 measured transition metals' bond enthalpies (nearly all to F, Cl or methyl, and none of them to Zr or Hf), ωB97M-V is off by a mean of 18 kJ/mol (4.8%), and passes the marks that were set beforehand.", "check_of_the_search": "Of 139 random reactions that were searched again, with 2.5 times the effort and other random starts, 0 of 263 species and 2 of 32 saddles came out over 4 kJ/mol lower. The largest fall in a barrier was 41 kJ/mol (13%). The reaction enthalpies moved by a mean of 0.1 kJ/mol (0.04%). That leaves out 1 whose repeat hadn't ended.", "doubts": ["Some of these results are doubtful; see the notes after them."], "products_less_reactants": {"enthalpy_at_298_K_kJ_per_mol": {"ωB97M-V": 387.1, "PBE0-D3(BJ)": 387.9, "r²SCAN-D4": 410.1, "ωB97M(2)": 411.5, "CCSD(T)": 419.3}, "agreement": "The 5 values agree on its sign. They span 32 kJ/mol, or 8% of ωB97M-V's.", "its_parts_kJ_per_mol": {"ωB97M-V electronic energy": 398.1, "spin–orbit shift": 0.0, "PBE0-D3(BJ) zero-point energy": -11.8, "heating to 298 K": 0.8}, "PBE0-D3(BJ)_entropy_at_298_K_J_per_mol_K": 195, "ωB97M-V_Gibbs_energy_at_1_bar_kJ_per_mol": {"298 K": 329, "500 K": 287, "700 K": 245}, "D3(BJ)_dispersion's_part_of_PBE0's_value_kJ_per_mol": 22.7}, "the_broken_bond_in_PBE0-D3(BJ)": {"ligand": "OiPr", "distances_Å": {"Ti–O": 1.771}, "bond_order": 1.05, "relaxed_force_constant_N_per_m": 384, "ligand's_intrinsic_charge_e": -0.31, "ligand's_Bader_charge_e": -0.53, "electronic_energy_to_part_the_unrelaxed_fragments_kJ_per_mol": 452, "their_relaxation_afterwards_kJ_per_mol": {"the rest": -48, "the ligand": -5}}, "ceilings_on_the_rate": {"method": "A rough ceiling, as no path was searched: the equilibrium constant, times the rate at which the two products would rejoin if every collision of hard spheres 5 Å across did so, and at most kT/h. A barrier to rejoining, a change of spin or the need to line up makes the real rate lower, perhaps by powers of ten. It's the forward rate alone, in the high-pressure limit, so a small molecule at a reactor's pressure can be far slower, and a surface far faster. The rates aren't checked against measurements, and an error of 10 kJ/mol changes one 8-fold at 300 °C. The methods share their entropies, whose error can be tenfold too, and isn't in the spread.", "200 °C": {"log10_of_the_rate_per_s": {"ωB97M-V": -22.6, "PBE0-D3(BJ)": -22.6, "r²SCAN-D4": -25.1, "ωB97M(2)": -25.2, "CCSD(T)": -26.1}, "spread_across_methods_in_powers_of_ten": 3.6, "in_ωB97M-V": {"set_by": "the products' parting", "ΔH_kJ_per_mol": 386, "log10_of_the_prefactor_of_exp(−ΔH/RT)_per_s": 20.0}}, "300 °C": {"log10_of_the_rate_per_s": {"ωB97M-V": -15.1, "PBE0-D3(BJ)": -15.1, "r²SCAN-D4": -17.1, "ωB97M(2)": -17.3, "CCSD(T)": -18.0}, "spread_across_methods_in_powers_of_ten": 2.9, "in_ωB97M-V": {"set_by": "the products' parting", "ΔH_kJ_per_mol": 384, "log10_of_the_prefactor_of_exp(−ΔH/RT)_per_s": 20.0}}, "400 °C": {"log10_of_the_rate_per_s": {"ωB97M-V": -9.8, "PBE0-D3(BJ)": -9.8, "r²SCAN-D4": -11.6, "ωB97M(2)": -11.7, "CCSD(T)": -12.3}, "spread_across_methods_in_powers_of_ten": 2.5, "in_ωB97M-V": {"set_by": "the products' parting", "ΔH_kJ_per_mol": 383, "log10_of_the_prefactor_of_exp(−ΔH/RT)_per_s": 20.0}}}, "species": [{"species": "TiCl(OiPr)3", "name": "chlorotriisopropoxotitanium", "formula": "C9H21ClO3Ti", "spin": "singlet", "starts_relaxed": {"by the learned potential": 64, "by DFT, until clearly higher": 2}, "in_PBE0-D3(BJ)": {"bonds_to_the_centre": [{"ligand": "Cl", "count": 1, "distances_Å": {"Ti–Cl": 2.245}, "bond_order": 0.83, "relaxed_force_constant_N_per_m": 208, "ligand's_intrinsic_charge_e": -0.47}, {"ligand": "OiPr", "count": 3, "distances_Å": {"Ti–O": 1.771}, "bond_order": 1.05, "relaxed_force_constant_N_per_m": 384, "ligand's_intrinsic_charge_e": -0.31}], "angles_degrees": {"Cl–Ti–O": [109], "O–Ti–O": [109, 110]}, "centre's_charge_e": {"intrinsic": 1.41, "Bader": 2.26}, "dipole_moment_D": 4.15, "highest_filled_level_eV": -7.94, "orbital_gap_eV": 6.86, "zero_point_energy_kJ_per_mol": 778.2, "entropy_at_298_K_J_per_mol_K": 626, "strongest_harmonic_infrared_bands_[cm⁻¹,km/mol]": [[632, 207], [1034, 472], [1166, 851], [1191, 115], [1212, 151]], "atoms_Å": "Ti 0.000 0.000 0.000; Cl -0.884 -1.623 -1.275; C -1.872 -0.875 2.955; C -1.629 0.552 2.507; C -0.604 1.263 3.368; O -1.214 0.563 1.160; H -2.267 -0.897 3.972; H -0.937 -1.439 2.935; H -2.586 -1.367 2.293; H -2.575 1.107 2.543; H -0.442 2.282 3.014; H 0.347 0.727 3.334; H -0.940 1.308 4.406; C 3.356 0.701 1.177; C 2.792 -0.699 1.040; C 3.405 -1.460 -0.119; O 1.394 -0.642 0.878; H 4.432 0.663 1.356; H 2.886 1.226 2.010; H 3.176 1.268 0.262; H 2.975 -1.253 1.969; H 2.949 -2.446 -0.212; H 3.245 -0.916 -1.053; H 4.479 -1.584 0.029; C 0.528 3.618 -0.269; C 0.264 2.678 -1.428; C -1.148 2.801 -1.964; O 0.507 1.348 -1.029; H -0.172 3.413 0.545; H 1.544 3.491 0.107; H 0.401 4.656 -0.581; H 0.975 2.894 -2.235; H -1.313 2.090 -2.774; H -1.328 3.809 -2.343; H -1.870 2.595 -1.170"}}, {"species": "TiCl(OiPr)2", "name": "chlorodiisopropoxotitanium", "formula": "C6H14ClO2Ti", "spin": "doublet", "⟨S²⟩_in_ωB97M-V": 0.752, "starts_relaxed": {"by the learned potential": 32, "by DFT, until clearly higher": 3}, "in_PBE0-D3(BJ)": {"bonds_to_the_centre": [{"ligand": "Cl", "count": 1, "distances_Å": {"Ti–Cl": 2.249}, "bond_order": 0.8, "relaxed_force_constant_N_per_m": 205, "ligand's_intrinsic_charge_e": -0.52}, {"ligand": "OiPr", "count": 2, "distances_Å": {"Ti–O": 1.77}, "bond_order": 1.04, "relaxed_force_constant_N_per_m": 418, "ligand's_intrinsic_charge_e": -0.35}], "angles_degrees": {"Cl–Ti–O": [121], "O–Ti–O": [119]}, "centre's_charge_e": {"intrinsic": 1.22, "Bader": 1.88}, "centre's_intrinsic_spin_population": 1.07, "dipole_moment_D": 4.16, "highest_filled_level_eV": -5.92, "orbital_gap_eV": 4.59, "zero_point_energy_kJ_per_mol": 518.4, "entropy_at_298_K_J_per_mol_K": 521, "strongest_harmonic_infrared_bands_[cm⁻¹,km/mol]": [[1061, 282], [1176, 316], [1195, 287], [1224, 301], [3131, 98]], "atoms_Å": "Ti 0.000 0.000 0.000; Cl 2.120 0.659 -0.361; C -3.493 -0.550 -1.497; C -2.288 0.063 -2.182; C -1.871 -0.707 -3.419; O -1.211 0.122 -1.285; H -3.756 0.016 -0.602; H -3.276 -1.579 -1.204; H -4.355 -0.557 -2.167; H -2.526 1.094 -2.469; H -2.678 -0.719 -4.154; H -0.992 -0.252 -3.875; H -1.629 -1.739 -3.156; C -0.429 -2.697 2.849; C -1.048 -1.325 2.671; C -2.553 -1.385 2.507; O -0.474 -0.696 1.557; H -0.656 -3.327 1.986; H 0.654 -2.619 2.946; H -0.824 -3.182 3.744; H -0.808 -0.710 3.548; H -3.020 -1.829 3.388; H -2.813 -1.991 1.636; H -2.965 -0.384 2.366"}}, {"species": "OiPr", "name": "isopropoxyl radical", "formula": "C3H7O", "smiles": "CC(C)[O]", "spin": "doublet", "⟨S²⟩_in_ωB97M-V": 0.754}], "notes_on_the_results": {"doubts": ["ωB97M-V's reaction energy is 32 kJ/mol below CCSD(T)'s 430 (both electronic), so the main value is unsure."]}, "run_times": ["search over shapes, conformers and spins, with the learned potential OrbMol-v2, 3 runs (11 to 35 atoms): 14 to 565 s each on 4 vCPUs (AMD EPYC).", "PBE0-D3(BJ) relaxations and vibrations, in the DFT code (35 atoms): 556 s on 16 vCPUs (AMD EPYC).", "single points in four functionals, with PBE0's charges and bond orders, in the DFT code (35 atoms): 213 s on 16 vCPUs (AMD EPYC).", "PBE0-D3(BJ) relaxations and vibrations, in the DFT code (24 atoms): 1,150 s on 8 vCPUs (AMD EPYC).", "single points in four functionals, with PBE0's charges and bond orders, in the DFT code (24 atoms): 400 s on 8 vCPUs (AMD EPYC).", "PBE0-D3(BJ) relaxations and vibrations, in the DFT code (11 atoms): 35 s on 4 vCPUs (AMD EPYC).", "single points in four functionals, with PBE0's charges and bond orders, in the DFT code (11 atoms): 49 s on 4 vCPUs (AMD EPYC).", "CCSD(T) in a triple-zeta basis, and MP2 in a quadruple-zeta one, in the DFT code, 2 runs (24 to 35 atoms): 80 to 89 s each on one H200.", "CCSD(T) in a triple-zeta basis, and MP2 in a quadruple-zeta one, in the DFT code (11 atoms): 95 s on 8 vCPUs (AMD EPYC).", "PBE0-D3(BJ) single points of the two unrelaxed fragments, in the DFT code (24 atoms): 26 s on 8 vCPUs (AMD EPYC)."]}